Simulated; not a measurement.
{"step": "Mo(CH3C(CH2)(CH3)N)((CH3)3CN)* → Mo((CH3)3CN)* + CH3C(CH2)(CH3)N*", "face": "tetragonal MoSi₂(112)", "about": "Part of a network of reactions for the thermal atomic layer deposition of MoSi2 on itself. The slab was cut from the crystal at rev-vdW-DF2's lattice (a = 3.215, c = 7.867 Å), and is 8.3 Å thick, with its lowest 57% of atoms held and Si outermost. In rev-vdW-DF2 it had the lowest surface energy of 19 endings of 9 low-index faces that aren't polar, each in its smallest cell, at chemical potentials midway between those of the film's equilibria with its two neighbouring solids. In rev-vdW-DF2's tests of this slab with Cl, CO and an adatom, a finer k-mesh than the energies' moved an energy of adsorption by up to 0.02 eV (1.8%), a wider cell (where the site was the same) by 0.03 eV (2.3%), and more held layers by 0.09 eV (7.4%), where the percentages are of those energies' mean size. Its outer atoms shift off their symmetric places, in patterns that lie within 0.02 eV a cell of one another. The film is taken to be this form of the crystal, though it may grow in another, or be amorphous.", "method": "Plane-wave PAW DFT in our DFT code. rev-vdW-DF2 made the structures and vibrations, from starts that learned potentials proposed, and r²SCAN+rVV10, optB88-vdW and RPBE are single points on those structures. optB88-vdW is close kin to rev-vdW-DF2, so their agreement shows little, and RPBE has no dispersion, so it binds large fragments too weakly. A star marks what is adsorbed. Each fragment is alone in its cell on a clean face, where a film that grows is crowded and rough. Energies are electronic, with no zero-point energy unless they say so. The slab is Mo32Si80, with its lowest 64 atoms held, in a cell of 1.65 nm² by 27.5 Å, with a dipole correction. Its k-mesh is 2×2 shifted for structures and 2×2 shifted for energies, which are extrapolated from a Gaussian smearing of 0.2 eV. Each energy had a search for lower electronic states. rev-vdW-DF2's also tested for a magnet, and the other methods have spin only where it found one. Wavenumbers are with the slab held still, so by the reduced mass the stretch of a bond to one of its atoms is too low, by up to about half where that atom is much the lighter. Reactants and products are each at their lowest found, and apart, from runs that aren't among those timed here. Atoms count as bonded within 1.22 times the sum of their covalent radii plus 0.1 Å, and hollows of different stacking aren't told apart.", "search": "The learned potential PET-MAD began 18 scans and 40 guesses with the bonds half made, and refined the lowest, which it also tried at 24 other places. Another learned potential climbed from 32 copies of the lowest tops. DFT tried 2 of the lowest paths, and a lower one may exist. Moves between sites and conformers are taken to be faster than the step. One calculator jumped between all these structures, which is the likely cause of any warning on its trajectory's energy.", "known_errors": ["Against 15 barriers of small molecules on Ru, Rh, Ir and NiAl, derived from measurements (three are those of functionals that match molecular beams, one of them RPBE), the mean absolute error was 0.41 eV (46% of the mean size) in rev-vdW-DF2, 0.50 (55%) in r²SCAN+rVV10, 0.35 (39%) in optB88-vdW and 0.16 (18%) in RPBE. On average rev-vdW-DF2 put the 7 from the gas 0.56 eV (77%) too low, the 5 splittings on the surface 0.29 eV (31%) too low and the 3 recombinations 0.28 eV (22%) too high. In rev-vdW-DF2, 29 differences between them of over 0.2 eV (0.87 on average) were 58% off, and 86% had the right sign. So rev-vdW-DF2 missed our pass mark (0.2 eV and 25%, with differences under 50% off and 85% right in sign). RPBE met it. Trends between faces are barely tested. No measured case had a halogen, a precursor or a large ligand, or was on Mo or a silicide.", "In all 26 whole reactions that were checked against tabulated enthalpies (of metal halides, carbonyls and RuO₄), all four methods put the way from the gaseous precursor to the film too far uphill, by a mean 1.6 to 1.9 eV a molecule (47% to 57% of the mean size). Their spread doesn't show this error, and how it's shared among the steps is unknown.", "A random 162 steps were searched again on PET-MAD alone, about three times as hard and from another seed. In rev-vdW-DF2 its top was over 0.1 eV lower (about 14% of a typical barrier) in 24, and that much higher in 11. Only 10 of the lower ones were converged saddles that lead to the products, and those were at most 0.5 eV lower.", "As a test of the program alone, VASP made r²SCAN+rVV10 single points on the same structures for 1099 steps of smaller fragments without spin. Its barriers differed from our DFT code's by a mean 0.004 eV (0.6% of their mean size), and by at most 0.03."], "top_above_the_reactants_eV": {"rev-vdW-DF2": 1.11, "r²SCAN+rVV10": 1.05, "optB88-vdW": 1.13, "RPBE": 1.42, "range": "0.37 eV, 31% of their mean size (0.08 eV without RPBE)"}, "reaction_energy_eV": {"rev-vdW-DF2": -0.04, "r²SCAN+rVV10": -0.16, "optB88-vdW": -0.01, "RPBE": 0.12, "range": "0.28 eV, of values near zero (0.15 eV without RPBE)", "signs": "differ, but only by RPBE's"}, "rates": {"about": "By transition-state theory, at kT/h over the highest in free energy of the top and the two sides, with no tunnelling, diffusion or count of equivalent paths. Where two fragments meet, a constant is per site, and is to be multiplied by both coverages. The adsorbate's atoms vibrate harmonically on a rigid slab, with imaginary modes and those under 50 cm⁻¹ raised to that, which understates the entropy of what is loosely bound.", "°C": [200, 300, 400], "forward": {"rev-vdW-DF2_zero_point_change_to_the_top_eV": -0.04, "rev-vdW-DF2_prefactor_over_the_top_at_300_°C_per_s": "2.5e+12", "log10_rate_constant_per_s": {"rev-vdW-DF2": [1.0, 3.0, 4.4], "r²SCAN+rVV10": [1.7, 3.5, 4.9], "optB88-vdW": [0.8, 2.8, 4.3], "RPBE": [-2.3, 0.3, 2.1], "range": [4.0, 3.2, 2.8], "range_without_RPBE": [0.9, 0.7, 0.6]}}, "backward": {"rev-vdW-DF2_zero_point_change_to_the_top_eV": -0.03, "rev-vdW-DF2_prefactor_over_the_top_at_300_°C_per_s": "4.0e+12", "log10_rate_constant_per_s": {"rev-vdW-DF2": [0.6, 2.7, 4.2], "r²SCAN+rVV10": [0.0, 2.3, 3.8], "optB88-vdW": [0.8, 2.8, 4.3], "RPBE": [-0.9, 1.5, 3.1], "range": [1.7, 1.3, 1.2], "range_without_RPBE": [0.8, 0.5, 0.5]}}}, "in_rev-vdW-DF2": {"apart": {"Mo(CH3C(CH2)(CH3)N)((CH3)3CN)*": "Mo to 2 Mo and 5 Si; C to 1 Si; N to 1 Si", "Mo((CH3)3CN)*": "Mo to 2 Mo and 5 Si; N to 1 Si", "CH3C(CH2)(CH3)N*": "C to 1 Si; N to 1 Mo and 2 Si"}, "along_the_path": {"before": {"eV_against_the_top_on_the_structures_mesh": -0.07, "parting_Mo1–C6_Å": 3.0, "bonded": "Mo to 2 Mo and 5 Si; C to 1 Si; N to 1 Mo and 2 Si; N to 1 Si"}, "top": {"eV_against_the_top_on_the_structures_mesh": 0.0, "parting_Mo1–C6_Å": 3.06, "bonded": "Mo to 2 Mo and 5 Si; C to 1 Si; N to 1 Mo and 2 Si; N to 1 Si"}}, "at_the_top": {"bonds_to_the_slab_Å": {"Mo1–Si(s)": [2.51, 2.52, 2.53, 2.6, 2.69], "Mo1–Mo(s)": [3.2, 3.27], "C2–Si(s)": [1.92], "N14–Si(s)": [1.79, 1.93], "N14–Mo(s)": [2.29], "N28–Si(s)": [1.77]}, "own_bonds_Å": {"C2–C5": 1.55, "C5–C6": 1.52, "C5–C10": 1.53, "C5–N14": 1.55, "C15–C19": 1.54, "C19–C20": 1.54, "C19–C24": 1.53, "Mo1–N28": 1.97, "C19–N28": 1.47}, "bader_charge_e": -2.54, "bader_charges_e": {"Mo1": 0.54, "C2": -0.62, "C5": 0.29, "C6": 0.02, "C10": 0.01, "N14": -1.72, "C15": 0.02, "C19": 0.37, "C20": 0.02, "C24": 0.02, "N28": -1.47}, "work_function_eV": {"clean": 4.59, "with_it": 3.8}, "d_band_centre_of_the_bonded_atoms_when_clean_eV": -0.28, "largest_move_of_a_slab_atom_Å": 0.37, "wavenumbers_cm-1": "113i 36 50 74 91 112 137 144 156 188 216 227 237 242 261 281 305 308 317 354 373 383 388 432 466 481 508 550 628 642 689 773 799 810 894 901 902 929 939 954 988 1000 1003 1012 1041 1105 1168 1182 1188 1205 1232 1338 1339 1341 1359 1368 1382 1398 1418 1422 1424 1430 1433 1438 1440 1446 1459 2764 2918 2924 2929 2934 2957 2971 2986 2992 3001 3004 3005 3007 3008 3012 3022 3025", "structure_Å": "Mo1 0.00 0.00 0.76; C2 -0.62 -4.50 2.11; H3 0.34 -4.84 2.54; H4 -1.45 -5.03 2.62; C5 -0.80 -2.97 2.09; C6 0.36 -2.27 2.78; H7 0.35 -2.50 3.86; H8 1.32 -2.57 2.36; H9 0.28 -1.15 2.73; C10 -2.14 -2.55 2.68; H11 -2.30 -1.46 2.59; H12 -2.97 -3.05 2.17; H13 -2.18 -2.81 3.75; N14 -0.81 -2.68 0.57; C15 0.07 3.42 3.22; H16 1.13 3.16 3.07; H17 -0.20 4.17 2.46; H18 -0.05 3.86 4.22; C19 -0.81 2.16 3.08; C20 -2.29 2.54 3.22; H21 -2.48 2.98 4.21; H22 -2.58 3.28 2.46; H23 -2.93 1.66 3.10; C24 -0.42 1.14 4.15; H25 -1.06 0.24 4.08; H26 -0.54 1.57 5.16; H27 0.63 0.83 4.03; N28 -0.62 1.60 1.74; Si(s) -0.03 -0.12 -1.74; Mo(s) 0.75 -2.58 -1.11; Mo(s) -2.46 0.71 -1.17; Si(s) -1.83 -1.59 -0.40; Si(s) 1.57 1.53 -0.50; Si(s) 2.34 -0.88 0.08; Si(s) -0.90 2.27 0.13; Si(s) -0.74 -4.58 0.20"}}, "notes": ["Whatever has over nine atoms other than H is in a wider cell than the rest. Each energy is taken against its own cell's clean slab."], "doubts": ["Some of these results are doubtful; see the notes after them."], "notes_on_the_results": {"doubts": ["CH3C(CH2)(CH3)N* moves an atom of the slab by 0.76 Å, so it doesn't simply lie on the face as that was cut."]}, "run_times": ["a search for a fragment's poses with the learned potential PET-MAD (140 atoms): 1,418 s on 16 vCPUs (AMD EPYC).", "a search for a step's saddles with the learned potential PET-MAD (140 atoms): 1,688 s on 16 vCPUs (Intel Xeon).", "rev-vdW-DF2 search for a saddle and its ends in our DFT code, with the learned potential PET-MAD choosing the steps (140 atoms): 5,319 s on 16 vCPUs (Intel Xeon).", "rev-vdW-DF2 relaxation of a slab in our DFT code (112 atoms): 64 s on 16 vCPUs (AMD EPYC).", "rev-vdW-DF2 single point on a slab in our DFT code, with a search for lower electronic states, 3 runs (112 to 140 atoms): 41 to 309 s each on 16 vCPUs (AMD EPYC).", "r²SCAN+rVV10 single point on a slab in our DFT code, with a search for lower electronic states, 2 runs (112 to 140 atoms): 101 to 120 s each on 16 vCPUs (AMD EPYC).", "optB88-vdW single point on a slab in our DFT code, with a search for lower electronic states, 2 runs (112 to 140 atoms): 38 to 40 s each on 16 vCPUs (AMD EPYC).", "RPBE single point on a slab in our DFT code, with a search for lower electronic states, 2 runs (112 to 140 atoms): 36 to 167 s each on 16 vCPUs (AMD EPYC, Intel Xeon).", "searches for saddles and their ends with a learned potential, and not DFT (140 atoms): 49 s on one shared H100.", "rev-vdW-DF2 force constants of an adsorbate by finite differences in our DFT code, 5 runs (140 atoms): 579 to 1,252 s each on 16 vCPUs (AMD EPYC, Intel Xeon)."]}